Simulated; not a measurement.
{"formula": "LaNbMnGe2", "space_group": "I-4m2", "property": "electric field gradients and quadrupole couplings", "method": {"name": "r²SCAN", "program": "dft", "known_error": "In our tests on 74 crystals, none a known magnet or with a U, 83 quadrupole couplings lay typically 10% from the measured ones, but small ones can be far off, and in four salts with nearly degenerate d orbitals Fe's Mössbauer splittings were mostly 1.6 to 3 times too large."}, "notes": ["The gradients are for atoms at rest. Vzz is the tensor's principal value of largest size. A coupling is the size of eQVzz/h, for the isotope's tabulated quadrupole moment Q (Stone, IAEA, INDC(NDS)-0833, 2021).", "The gradients are those of the magnetic state, whose order, uneven filling of the orbitals or slight distortion can give a site a gradient or an asymmetry that the structure's symmetry forbids. Where it makes a site's atoms differ, the largest is given. An NQR line leaves out the hyperfine field of that order, which would split it.", "The remaining notes are on the crystal's structure and ground state.", "r²SCAN can give a metal moments that are too large, or that the real one lacks, and can choose the wrong order."], "caution": "Some of these results are doubtful; see the notes after them.", "structure": {"cell": {"a": 4.143, "c": 11.917}, "sites": [["La", "2a", 0, 0, 0], ["Nb", "2c", 0, 0.5, 0.25], ["Mn", "2d", 0, 0.5, 0.75], ["Ge", "4e", 0, 0, 0.3857]], "relaxed_in": "r²SCAN", "starting_structure": "a calculated one from the Alexandria database"}, "values": {"sites": {"La": {"Vzz_1e21_V_per_m2": -5.91, "asymmetry": 0.0, "isotope": "139La", "quadrupole_coupling_size_MHz": 29.4, "highest_NQR_line_MHz": 6.31}, "Nb": {"Vzz_1e21_V_per_m2": -2.51, "asymmetry": 0.0, "Vzz_axis": "along c", "isotope": "93Nb", "quadrupole_coupling_size_MHz": 19.4, "highest_NQR_line_MHz": 3.23}, "Mn": {"Vzz_1e21_V_per_m2": 2.98, "asymmetry": 0.0, "isotope": "55Mn", "quadrupole_coupling_size_MHz": 23.8, "highest_NQR_line_MHz": 7.13}, "Ge": {"Vzz_1e21_V_per_m2": -8.84, "asymmetry": 0.93, "isotope": "73Ge", "quadrupole_coupling_size_MHz": 41.9, "highest_NQR_line_MHz": 6.47}}}, "ground_state": {"method": "r²SCAN", "program": "dft", "energy_above_hull_meV_per_atom": 83, "magnetic_order": "ferromagnetic"}, "notes_on_the_results": {"notes": ["By Löwdin's projections, Nb's d orbitals hold 4.44 electrons, and dxy + dx²−y² − (dxz + dyz)/2 − dz² is +0.01, with z along the axis of Vzz. These counts move charge from anions to cations, so they compare only between sites with like neighbours, and to about 0.03 electron. A positive imbalance makes Vzz more positive, but uneven p orbitals, which aren't counted, often outweigh it.", "At La, Mn and Ge, a coarser mesh of k-points may change the gradient by up to a quarter, or by 0.04 × 10²¹ V/m² where it is small.", "Where the asymmetry is near 1, Vzz's sign and axis say little."]}, "run_times": {"this_property": ["r²SCAN single point with electric field gradients (5 atoms, 4,000 k-points, spin-polarised): 2.2 min on 16 vCPUs (Intel Xeon).", "r²SCAN single point with electric field gradients (5 atoms, 1,944 k-points, spin-polarised): 58 s on 4 vCPUs (AMD EPYC).", "r²SCAN single point (5 atoms, 1,152 k-points, spin-polarised): 1.8 min on 4 vCPUs (Intel Xeon).", "Together these used 47 vCPU-minutes."]}}